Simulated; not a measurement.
{"formula": "Al11O15N", "space_group": "P1", "property": "point defect", "of": {"defect": "N vacancy"}, "method": {"name": "r²SCAN supercell at one k-point, searched from several starting structures in PBEsol, corrected for its size, and set against HSE06's band edges", "program": "VASP 6.6.1, with our DFT code for the band edges and the permittivity, and pydefect 0.10.1 for the correction", "known_error": "Seven anion vacancies' levels were 0.6 eV from measured ones on average; formation energies were 0.5 eV off for Schottky and Frenkel pairs, nearly all in halides, and a like calculation of neutral oxygen vacancies was 0.8 eV off."}, "notes": ["Charges from +3 to −1 were calculated, in a supercell of 108 atoms whose images lie 11.1 Å apart. There, at one mean-value k-point, away from Γ, VASP relaxed twelve defect structures with PBEsol, and then, with r²SCAN, the best at each charge that the defect held. A relaxation stops, often at its first step in the second functional, once it is predicted to gain under 4 meV more in the first or 8 meV in the second, and that gain is counted. One that runs out of steps may have up to 50 meV left. The size correction (after Kumagai and Oba) uses a static permittivity of 8.5 to 9.1 by axis.", "But for a few atoms, the crystal's cell is nearly 2 copies of a smaller one. The smaller cell's bands and phonon branches are folded into this one's zone, so a gap may be direct, or a state or mode lie at Γ, only by that folding.", "The remaining notes are on the crystal's structure and ground state.", "The gap in r²SCAN is typically 20 to 30% too narrow, by our tests."], "caution": "Some of these results are doubtful; see the notes after them.", "structure": {"cell": {"a": 5.58, "b": 5.642, "c": 7.872, "alpha": 89.85, "beta": 88.84, "gamma": 89.77}, "sites": [["Al", "1a", 0, 0, 0], ["Al", "1a", 0.0009, 0.4875, 0.0002], ["Al", "1a", 0.0145, 0.2455, 0.6168], ["Al", "1a", 0.0311, 0.7396, 0.3555], ["Al", "1a", 0.2668, 0.2421, 0.2382], ["Al", "1a", 0.2721, 0.7498, 0.7372], ["Al", "1a", 0.5007, 0.745, 0.1191], ["Al", "1a", 0.5196, 0.236, 0.8568], ["Al", "1a", 0.5343, 0.002, 0.4844], ["Al", "1a", 0.5328, 0.4884, 0.4743], ["Al", "1a", 0.7596, 0.7499, 0.738], ["O", "1a", 0.0163, 0.9745, 0.7453], ["O", "1a", 0.0171, 0.5157, 0.7461], ["O", "1a", 0.035, 0.4869, 0.2278], ["O", "1a", 0.0365, 0.9951, 0.2283], ["O", "1a", 0.242, 0.7405, 0.978], ["O", "1a", 0.2484, 0.2436, 0.9927], ["O", "1a", 0.2812, 0.2465, 0.4818], ["O", "1a", 0.283, 0.7342, 0.4968], ["O", "1a", 0.497, 0.4889, 0.245], ["O", "1a", 0.4975, 0.9958, 0.2508], ["O", "1a", 0.5161, 0.5079, 0.7297], ["O", "1a", 0.7531, 0.2488, 0.4987], ["O", "1a", 0.7619, 0.7383, 0.4896], ["O", "1a", 0.7754, 0.7425, 0.9853], ["O", "1a", 0.7877, 0.2458, 0.972], ["N", "1a", 0.5149, 0.9737, 0.727]], "relaxed_in": "r²SCAN", "starting_structure": "a calculated one from the Materials Project"}, "values": {"host_band_gap_eV": 5.96, "stable_charges": [3, 2, 1, 0, -1], "further_charges_may_be_stable": true, "transition_levels": [{"charges": "+3/+2", "above_valence_band_eV": 1.7, "below_conduction_band_eV": 4.25}, {"charges": "+2/+1", "above_valence_band_eV": 1.72, "below_conduction_band_eV": 4.24}, {"charges": "+1/0", "above_valence_band_eV": 5.3, "below_conduction_band_eV": 0.66}, {"charges": "0/-1", "above_valence_band_eV": 5.88, "below_conduction_band_eV": 0.08}], "formation_energy_with_fermi_level_at_valence_band_top_eV": {"+3": -5.53, "+2": -3.83, "+1": -2.12, "0": 3.19, "-1": 9.06}, "formation_energy_with_fermi_level_in_mid_gap_eV": 0.86, "growth_for_these_energies": {"favours_the_defect": "most", "chemical_potentials_from_elements_at_0_K_eV": {"N": -3.26}, "in_equilibrium_with": ["the phases into which the crystal would decompose, in its place", "elemental Al", "solid AlN from the Materials Project"]}, "opposite_growth": {"chemical_potentials_from_elements_at_0_K_eV": {"N": -1.03}, "in_equilibrium_with": ["the phases into which the crystal would decompose, in its place", "N₂ gas at 1000 K and 1 bar"], "adds_to_formation_energy_eV": 2.23}, "unpaired_electrons": {"+3": 0, "+2": 1, "+1": 0, "0": 1, "-1": 0}, "capture_of_a_carrier": {"charge_before": 2, "captures": "electron", "zero_phonon_line_eV": 4.24, "relaxation_energy_eV": 1.45, "mean_phonon_energy_meV": 72, "huang_rhys_factor": 20.2, "classical_barrier_to_nonradiative_capture_eV": 1.34, "emission_peak_if_radiative_eV": 2.79, "emission_width_at_300_K_eV": 0.81}}, "ground_state": {"method": "r²SCAN", "program": "our DFT code", "energy_above_hull_meV_per_atom": 53, "magnetic_order": "none"}, "notes_on_the_results": {"notes": ["Aligned by the mean electrostatic potential, HSE06's valence-band top lies 0.82 eV below r²SCAN's, and its conduction-band bottom 0.07 eV above r²SCAN's, whose gap is 5.06 eV with the supercell's settings. Unless it is said below, a deep level stays put while those edges move, so its depth changes by that edge's shift.", "At a charge of +3, one Al atom nearby moves 1.1 Å away from the site, and then has 4 O at 1.71 to 2.07 Å. At a charge of +2, with one unpaired electron and 37% of the atoms' spin on one Al and two O, its 4 nearest Al (at first 1.80 to 1.92 Å away) move about 0.15 Å outwards. At a charge of +1, its 4 nearest Al (at first 1.80 to 1.92 Å away) move by up to 0.1 Å outwards and 0.1 Å inwards. At a charge of 0, with one unpaired electron and 36% of the atoms' spin on two Al, its 4 nearest Al (at first 1.80 to 1.92 Å away) move by up to 0.1 Å outwards and 0.1 Å inwards. At a charge of −1, its 4 nearest Al (at first 1.80 to 1.92 Å away) move by up to 0.1 Å outwards and 0.1 Å inwards.", "These energies put the crystal 53 meV per atom above its competing phases of other formulas, so it is taken as level with them, which narrows the chemical potentials' range or fixes them.", "At a charge of +2 the defect can capture an electron from the conduction-band bottom, which frees 4.24 eV. The atoms then move, by 1.8 amu^½ Å in mass-weighted distance, and give 1.45 eV to phonons, so the emission peaks at 2.79 eV. Of that relaxation, 0.42 eV is the correction for the cell's size, mostly for the ions' polarisation beyond it. The motion and its forces are only those within the cell. By the forces that set off that motion, the phonons' mean energy is 72 meV, and so the Huang–Rhys factor is 20. That makes the band 0.76 eV wide at half its height in the cold, and 0.81 eV at 300 K. The two states' parabolas cross 1.3 eV up, which is the classical barrier to capture without light. Any error in HSE06's gap passes into these energies. Stiff modes rule the phonons' mean energy, so the Huang–Rhys factor is a lower bound. In our tests in GaN, this method's emission peaks were 0.15 to 0.9 eV too low.", "With the Fermi level at the valence-band top, O on N's site and a distant vacancy of O together cost 2.5 eV less, so there this vacancy may turn into such a pair.", "N₂ and O₂ are taken as no richer than at 1000 K and 1 bar, and all else is at 0 K. With the Fermi level less than 2.12 eV above the valence-band top its energy is below zero, so it would form until it had pushed the Fermi level back. No growth is in equilibrium with so unstable a crystal. Its own atoms' chemical potentials are on average 0.05 eV higher than those that are used, and one element's may be many times that, which would shift the formation energies, but not the levels.", "The size correction reaches 1.7 eV, so the energy at a charge of +3 is less sure. The level (0/−1) lies so near the conduction-band bottom that the charge −1 may not be stable. The charge +2 is stable by only 0.01 eV, which is within this method's error, so it may not be stable at all. Only the nearest neighbours are listed, so longer bonds may be left out. HSE06 often makes so wide a gap too narrow, by a few tenths of an eV or, in the widest, by over 2 eV, so levels may lie further from one edge or both than is given, and one just inside the true gap may be missed. The edges' error also passes into the formation energies of charged states, and of those with a shallow or localised carrier."]}, "run_times": {"this_property": ["Our DFT code, r²SCAN single point (27 atoms, 36 k-points): 31 s on 4 vCPUs (Intel Xeon Platinum 8375C).", "Our DFT code, HSE06 single point with band energies (27 atoms, 24 k-points, bands at 1 k-point): 1.7 min on 16 vCPUs (AMD EPYC).", "Our DFT code, r²SCAN single point with band energies (27 atoms, 72 k-points, bands at 4 k-points): 13 s on 16 vCPUs (AMD EPYC).", "Our DFT code, r²SCAN DFPT Γ-point phonons, permittivity and Born charges with their ground state (27 atoms, 36 k-points, further k-points of its own for the field's response): 62 s on 16 vCPUs (AMD EPYC).", "pydefect, finite-size charge corrections, 15 runs: 2 to 3 s each on 4 vCPUs, summing to 32 s.", "Its runs, timed or not, include those on the perfect crystal, and any on an element, but not those behind its hull of competing phases."]}}